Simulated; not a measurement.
{"step": "H2* → 2 H*", "face": "NiSi₂(111)", "about": "Part of a network of reactions for the thermal atomic layer deposition of NiSi2 on itself. The slab was cut from the crystal at rev-vdW-DF2's lattice (a = 5.437 Å), and is 10.9 Å thick, with its lowest 50% of atoms held and Si outermost. In rev-vdW-DF2 it had the lowest surface energy of 18 endings of 9 low-index faces that aren't polar, each in its smallest cell, at chemical potentials midway between those of the film's equilibria with its two neighbouring solids. In rev-vdW-DF2's tests of this slab with Cl, CO and an adatom, a finer k-mesh than the energies' moved an energy of adsorption by up to 0.02 eV (2.5%), a wider cell (where the site was the same) by 0.009 eV (1.1%), and more held layers by 0.01 eV (1.2%), where the percentages are of those energies' mean size.", "method": "Plane-wave PAW DFT in our DFT code. rev-vdW-DF2 made the structures and vibrations, from starts that learned potentials proposed, and r²SCAN+rVV10, optB88-vdW and RPBE are single points on those structures. optB88-vdW is close kin to rev-vdW-DF2, so their agreement shows little, and RPBE has no dispersion, so it binds large fragments too weakly. A star marks what is adsorbed. Each fragment is alone in its cell on a clean face, where a film that grows is crowded and rough. Energies are electronic, with no zero-point energy unless they say so. The slab is Ni36Si72, with its lowest 54 atoms held, in a cell of 1.15 nm² by 27.5 Å, with a dipole correction. Its k-mesh is 2×2 shifted for structures and 3×3 shifted for energies, which are extrapolated from a Gaussian smearing of 0.2 eV. Each energy had a search for lower electronic states. rev-vdW-DF2's also tested for a magnet, and the other methods have spin only where it found one. Wavenumbers are with the slab held still, so by the reduced mass the stretch of a bond to one of its atoms is too low, by up to about half where that atom is much the lighter. Reactants and products are each at their lowest found, and apart, from runs that aren't among those timed here. For a metal complex that any cycle doses, a whole silane, H2, O2, O3 and N2O, that is only among the forms in which it lands from the gas. Free molecules and solids were relaxed in rev-vdW-DF2 too, in cells and meshes of their own, and each method has one cutoff for them and the slab. Atoms count as bonded within 1.22 times the sum of their covalent radii plus 0.1 Å, and hollows of different stacking aren't told apart.", "search": "The learned potential PET-MAD began 18 scans and 40 guesses with the bonds half made, and refined the lowest, which it also tried at 24 other places. Another learned potential climbed from 32 copies of the lowest tops. DFT tried 2 of the lowest paths, and a lower one may exist. Moves between sites and conformers are taken to be faster than the step. One calculator jumped between all these structures, which is the likely cause of any warning on its trajectory's energy.", "known_errors": ["Against 15 barriers of small molecules on Ru, Rh, Ir and NiAl, derived from measurements (three are those of functionals that match molecular beams, one of them RPBE), the mean absolute error was 0.41 eV (46% of the mean size) in rev-vdW-DF2, 0.50 (55%) in r²SCAN+rVV10, 0.35 (39%) in optB88-vdW and 0.16 (18%) in RPBE. On average rev-vdW-DF2 put the 7 from the gas 0.56 eV (77%) too low, the 5 splittings on the surface 0.29 eV (31%) too low and the 3 recombinations 0.28 eV (22%) too high. In rev-vdW-DF2, 29 differences between them of over 0.2 eV (0.87 on average) were 58% off, and 86% had the right sign. So rev-vdW-DF2 missed our pass mark (0.2 eV and 25%, with differences under 50% off and 85% right in sign). RPBE met it. Trends between faces are barely tested. No measured case had a halogen, a precursor or a large ligand, or was on Mo or a silicide.", "A random 162 steps were searched again on PET-MAD alone, about three times as hard and from another seed. In rev-vdW-DF2 its top was over 0.1 eV lower (about 14% of a typical barrier) in 24, and that much higher in 11. Only 10 of the lower ones were converged saddles that lead to the products, and those were at most 0.5 eV lower.", "As a test of the program alone, VASP made r²SCAN+rVV10 single points on the same structures for 1099 steps of smaller fragments without spin. Its barriers differed from our DFT code's by a mean 0.004 eV (0.6% of their mean size), and by at most 0.03."], "outcome": "The top is a saddle that was converged on DFT's forces, with a negative curvature along its mode. DFT relaxations from its two sides gave the structures before and after it. Those could stop at 0.05 eV/Å, so either may be a shelf and no true minimum.", "top_above_the_reactants_eV": {"rev-vdW-DF2": 0.8, "r²SCAN+rVV10": 0.79, "optB88-vdW": 0.83, "RPBE": 0.91, "range": "0.12 eV, 14% of their mean size (0.04 eV without RPBE)"}, "top_above_the_free_molecule_eV": {"rev-vdW-DF2": 0.75, "r²SCAN+rVV10": 0.74, "optB88-vdW": 0.76, "RPBE": 0.92, "range": "0.18 eV, 23% of their mean size (0.02 eV without RPBE)", "signs": "agree"}, "reaction_energy_eV": {"rev-vdW-DF2": -0.52, "r²SCAN+rVV10": -0.79, "optB88-vdW": -0.54, "RPBE": -0.45, "range": "0.34 eV, 59% of their mean size (0.27 eV without RPBE)", "signs": "agree"}, "rates": {"about": "By transition-state theory, at kT/h over the highest in free energy of the top and the two sides, with no tunnelling, diffusion or count of equivalent paths. Where two fragments meet, a constant is per site, and is to be multiplied by both coverages. The adsorbate's atoms vibrate harmonically on a rigid slab, with imaginary modes and those under 50 cm⁻¹ raised to that, which understates the entropy of what is loosely bound.", "°C": [200, 300, 400], "forward": {"rev-vdW-DF2_zero_point_change_to_the_top_eV": -0.03, "rev-vdW-DF2_prefactor_over_the_top_at_300_°C_per_s": "6.7e+09", "log10_rate_constant_per_s": {"rev-vdW-DF2": [1.8, 3.0, 3.9], "r²SCAN+rVV10": [1.9, 3.2, 4.0], "optB88-vdW": [1.5, 2.8, 3.7], "RPBE": [0.6, 2.1, 3.1], "range": [1.3, 1.1, 0.9], "range_without_RPBE": [0.4, 0.4, 0.3]}}, "backward": {"rev-vdW-DF2_zero_point_change_to_the_top_eV": -0.11, "rev-vdW-DF2_prefactor_over_the_top_at_300_°C_per_s": "7.2e+12", "log10_rate_constant_per_s": {"rev-vdW-DF2": [0.0, 2.3, 3.9], "r²SCAN+rVV10": [-2.8, 0.0, 1.9], "optB88-vdW": [-0.5, 1.9, 3.5], "RPBE": [-0.5, 1.9, 3.5], "range": [2.8, 2.3, 2.0], "range_without_RPBE": [2.8, 2.3, 2.0]}}, "from_the_gas": {"about": "Of an ideal gas that is trapped at every collision, and then either leaves or takes this step, on 15 sites a nm².", "collisions_per_site_and_s_at_10_Pa": [57000.0, 52000.0, 48000.0], "log10_chance_per_collision": {"rev-vdW-DF2": [-9.5, -8.2, -7.2], "r²SCAN+rVV10": [-9.4, -8.1, -7.2], "optB88-vdW": [-9.6, -8.3, -7.3], "RPBE": [-11.3, -9.7, -8.5], "range": [1.9, 1.6, 1.3], "range_without_RPBE": [0.2, 0.2, 0.1]}}}, "in_rev-vdW-DF2": {"apart": {"H2*": "no bond to the slab", "H*": "H to 1 Si"}, "along_the_path": {"before": {"eV_against_the_top_on_the_structures_mesh": -0.85, "parting_H1–H2_Å": 0.75, "bonded": "no bond to the slab"}, "top": {"eV_against_the_top_on_the_structures_mesh": 0.0, "parting_H1–H2_Å": 1.08, "bonded": "H to 1 Si (×2)"}, "after": {"eV_against_the_top_on_the_structures_mesh": -1.33, "parting_H1–H2_Å": 3.77, "bonded": "H to 1 Si (×2)"}}, "at_the_top": {"bonds_to_the_slab_Å": {"H1–Si(s)": [1.78], "H2–Si(s)": [1.78]}, "bader_charge_e": -0.4, "bader_charges_e": {"H1": -0.2, "H2": -0.2}, "work_function_eV": {"clean": 4.74, "with_it": 4.79}, "largest_move_of_a_slab_atom_Å": 0.21, "wavenumbers_cm-1": "1344i 488 668 894 988 1238", "structure_Å": "H1 0.00 0.00 1.38; H2 0.54 0.93 1.38; Si(s) -0.37 -1.21 0.12; Si(s) 1.40 1.85 0.12"}}, "run_times": ["a search for a fragment's poses with the learned potential PET-MAD (110 atoms): 163 s on 16 vCPUs (Intel Xeon).", "a search for a step's saddles with the learned potential PET-MAD (110 atoms): 1,164 s on 16 vCPUs (AMD EPYC).", "rev-vdW-DF2 search for a saddle and its ends in our DFT code, with the learned potential PET-MAD choosing the steps (110 atoms): 769 s on 16 vCPUs (AMD EPYC).", "rev-vdW-DF2 relaxation of a slab in our DFT code (108 atoms): 33 s on 16 vCPUs (AMD EPYC).", "rev-vdW-DF2 single point on a slab in our DFT code, with a search for lower electronic states, 3 runs (108 to 110 atoms): 26 to 444 s each on 16 vCPUs (AMD EPYC).", "r²SCAN+rVV10 single point on a slab in our DFT code, with a search for lower electronic states, 2 runs (108 to 110 atoms): 128 to 159 s each on 16 vCPUs (AMD EPYC).", "optB88-vdW single point on a slab in our DFT code, with a search for lower electronic states, 2 runs (108 to 110 atoms): 47 to 62 s each on 16 vCPUs (AMD EPYC).", "RPBE single point on a slab in our DFT code, with a search for lower electronic states, 2 runs (108 to 110 atoms): 44 to 45 s each on 16 vCPUs (AMD EPYC).", "searches for saddles and their ends with a learned potential, and not DFT (110 atoms): 20 s on one shared H100.", "rev-vdW-DF2 force constants of an adsorbate by finite differences in our DFT code (110 atoms): 256 s on 16 vCPUs (AMD EPYC)."]}